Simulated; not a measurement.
{"formula": "LuSi", "space_group": "Cmcm", "property": "relaxed structure and ground state", "method": {"name": "LDA", "program": "dft", "in_general": "The crystal is relaxed with density functional theory in a plane-wave PAW code, using LDA, the local density approximation, with spin. DFT starts from a learned potential's guess (PET-MAD or PET-OMat) where that lies near the starting structure, and from the starting structure too where the guess goes far. A few collinear magnetic orders are tried wherever a moment survives, and the relaxation keeps the starting symmetry unless such an order lowers it. All this is at 0 K, for perfectly ordered crystals, without zero-point energy, spin–orbit coupling, a Hubbard U or long-range dispersion forces.", "caveats": ["Its PAW files were made for PBE, and in tests two programs' LDA formation energies typically differed by 0.01 eV per atom, and by 0.02 in oxides."]}, "values": {"volume_Å3_per_atom": 18.8, "density_g_per_cm3": 8.97, "formation_energy_eV_per_atom": -0.875, "band_gap_eV": 0.0, "magnetic_order": "none"}, "structure": {"cell": {"a": 4.055, "b": 10.056, "c": 3.689}, "sites": [["Lu", "4c", 0, 0.1404, 0.25], ["Si", "4c", 0, 0.4205, 0.25]], "relaxed_in": "LDA", "starting_structure": "a calculated one from the Materials Project", "before_relaxation": {"space_group": "Cmcm", "cell": {"a": 4.155, "b": 10.261, "c": 3.744}, "sites": [["Lu", "4c", 0, 0.1407, 0.25], ["Si", "4c", 0, 0.4216, 0.25]]}}, "notes_on_the_results": {"notes": ["Relaxed LuSi: space group Cmcm, 4 atoms in the primitive cell, 18.80 Å³ per atom, 8.97 g/cm³", "Neighbours: Lu has 7 Si (4 at 2.81, 1 at 2.82 and 2 at 3.00 Å) and 6 Lu (2 at 3.37 and 4 at 3.52 Å). Si has 2 Si at 2.44 Å (98° apart) and 7 Lu (4 at 2.81, 1 at 2.82 and 2 at 3.00 Å).", "Formation energy: −0.875 eV per atom, from hcp Lu (space group P6_3/mmc) and Si (space group Fd-3m).", "Magnetism: no moments. No lower state came from starting with parallel spins.", "Band gap (LDA): none, so it is a metal. The density of states at the Fermi level, averaged over about 0.1 eV, is 0.45 per eV per atom."]}, "run_times": {"this_calculation": ["LDA single point, 4 runs (4 atoms): from 3 s (120 k-points, spin-polarised) to 4 s (448 k-points, spin-polarised, light settings) on 4 vCPUs (AMD EPYC), summing to 14 s.", "LDA relaxation (4 atoms, 480 k-points, 6 steps): 6 s on 4 vCPUs (AMD EPYC).", "LDA relaxation (4 atoms, 2,816 k-points, 5 steps): 9 s on 16 vCPUs (AMD EPYC).", "LDA single point with band energies (4 atoms, 576 k-points, bands at 462 k-points): 8 s on 4 vCPUs (AMD EPYC).", "Together these used 4.3 vCPU-minutes."]}}